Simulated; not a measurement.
{"formula": "Rb2NaTmCl6", "space_group": "Fm-3m", "property": "phonon spectrum", "method": {"name": "harmonic phonons by finite displacements in r²SCAN+rVV10", "program": "Our DFT code for the forces and phonopy 4.13 for the interpolation, with our own scripts for the force constants and sums", "known_error": "In our tests of r²SCAN, 11 of 136 crystals with a measured structure had an imaginary mode, and in 7 crystals whose lowest mode was at 20i to 73i cm⁻¹, VASP's lay within 9 cm⁻¹ of it."}, "notes": ["The force constants are from frozen waves at 6 distinct wavevectors, on a superlattice that is at least 20 Å across.", "The LO–TO splitting is from Born charges and ε∞ found by perturbation theory in our DFT code with r²SCAN.", "The optical frequencies at Γ are without the shift of the longitudinal modes.", "The zone's boundary is listed only where a wave doubles the cell.", "The dispersion's lines are in the reciprocal axes of the conventional cell, and run from Γ up to the wave that doubles the primitive cell. A point with * is interpolated, which is least sure for the lowest branches, and can make a real mode imaginary. At ζ = 0 the longitudinal modes have their shift for that direction.", "A negative frequency is an imaginary one.", "Our tests of these vibrations against measurement had no crystal with a partly filled 4f shell in the core.", "The remaining notes are on the crystal's structure and ground state.", "A real form can lie above another if it is made at high pressure or temperature. DFT can also misrank two forms, as r²SCAN puts rutile above anatase, and hcp Co above bcc.", "Tm is calculated as trivalent, with its 4f electrons held in the core, so their moment and levels are left out. Its PAW file is pslibrary's, regenerated with an added f projector that was set by agreement with VASP.", "Tm's empty 4f level may really lie below the conduction band, and narrow the gap.", "The gap in r²SCAN+rVV10 is usually too narrow, unless a real 4f level lies inside it."], "caution": "Some of these results are doubtful; see the notes after them.", "values": {"has_imaginary_modes": true, "most_imaginary_frequency_cm-1": -47, "most_imaginary_at": "Γ", "highest_frequency_cm-1": 322, "optical_frequencies_at_gamma_cm-1": [-47, -47, -47, 42, 42, 42, 43, 43, 43, 70, 70, 70, 103, 103, 103, 129, 129, 129, 196, 196, 196, 252, 252, 278, 278, 278, 312], "highest_longitudinal_frequency_at_gamma_cm-1": 313, "frequencies_at_zone_boundary_cm-1": {"X": [-46, 37, 37, 37, 39, 39, 42, 42, 59, 59, 59, 64, 75, 78, 78, 106, 106, 109, 109, 116, 134, 198, 198, 201, 253, 278, 278, 278, 284, 305], "L": [16, 27, 27, 36, 36, 40, 40, 42, 45, 45, 51, 52, 74, 85, 85, 115, 115, 119, 119, 128, 135, 178, 178, 185, 258, 258, 276, 276, 305, 322]}, "dispersion_cm-1": {"(ζ, 0, 0)": {"ζ = 0": [-47, -47, -47, 0, 0, 0, 42, 42, 42, 43, 43, 61, 70, 70, 70, 103, 103, 129, 129, 129, 133, 196, 196, 196, 252, 252, 278, 278, 312, 313], "ζ = 1/2": [-47, 10, 10, 25, 25, 40, 42, 42, 43, 43, 48, 72, 74, 74, 75, 103, 103, 122, 122, 130, 132, 181, 197, 197, 253, 264, 278, 278, 299, 314], "ζ = 1": [-46, 37, 37, 37, 39, 39, 42, 42, 59, 59, 59, 64, 75, 78, 78, 106, 106, 109, 109, 116, 134, 198, 198, 201, 253, 278, 278, 278, 284, 305]}, "(ζ, ζ, 0)": {"ζ = 0": [-47, -47, -47, 0, 0, 0, 42, 42, 42, 43, 43, 61, 70, 70, 70, 103, 103, 129, 129, 129, 133, 196, 196, 196, 252, 252, 278, 278, 312, 313], "ζ = 1/2": [-13, 21, 24, 33, 38, 40, 40, 44, 46, 46, 49, 68, 70, 76, 85, 103, 113, 120, 121, 128, 132, 178, 183, 198, 258, 259, 276, 278, 301, 318], "ζ = 1": [-46, 37, 37, 37, 39, 39, 42, 42, 59, 59, 59, 64, 75, 78, 78, 106, 106, 109, 109, 116, 134, 198, 198, 201, 253, 278, 278, 278, 284, 305]}, "(ζ, ζ, ζ)": {"ζ = 0": [-47, -47, -47, 0, 0, 0, 42, 42, 42, 43, 43, 61, 70, 70, 70, 103, 103, 129, 129, 129, 133, 196, 196, 196, 252, 252, 278, 278, 312, 313], "ζ = 1/4*": [-35, -31, -31, 28, 28, 41, 42, 42, 43, 46, 46, 64, 64, 77, 77, 107, 107, 125, 125, 129, 134, 187, 187, 191, 256, 256, 276, 276, 307, 319], "ζ = 1/2": [16, 27, 27, 36, 36, 40, 40, 42, 45, 45, 51, 52, 74, 85, 85, 115, 115, 119, 119, 128, 135, 178, 178, 185, 258, 258, 276, 276, 305, 322]}}, "density_of_states": {"bin_width_cm-1": 20, "percent_of_modes": [1, 13, 19, 9, 3, 11, 9, 0, 1, 9, 0, 0, 4, 9, 2, 5, 0], "percent_imaginary": 4.1}, "mean_frequency_cm-1": null, "zero_point_energy_meV_per_atom": null, "vibrational_entropy_J_per_K_mol_atoms": null, "isochoric_heat_capacity_J_per_K_mol_atoms": null}, "structure": {"cell": {"a": 10.459}, "sites": [["Rb", "8c", 0.25, 0.25, 0.25], ["Na", "4a", 0, 0, 0], ["Tm", "4b", 0.5, 0.5, 0.5], ["Cl", "24e", 0.2546, 0, 0]], "relaxed_in": "r²SCAN+rVV10", "starting_structure": "a measured one from the Crystallography Open Database"}, "ground_state": {"method": "r²SCAN+rVV10", "program": "our DFT code", "energy_above_hull_meV_per_atom": 11, "magnetic_order_without_4f_moments": "none"}, "notes_on_the_results": {"notes": ["There are imaginary modes at 4 of the 6 wavevectors that were calculated. The lowest calculated mode is 47i cm⁻¹ at Γ. It has 100% of its kinetic energy on Cl. Cl moves furthest. So the crystal would distort at 0 K, unless zero-point motion prevents it. Heat can make such a structure stable, which harmonic phonons can't show.", "The sums over the modes don't count as values, since they need every mode to be real. With every imaginary mode, which is 4.1% of all, taken as a real one of the same size, the sums over the zone give a mean frequency of 123 cm⁻¹, a zero-point energy of 22.9 meV per atom, and at 298 K an entropy of 46.2 and a heat capacity of 23.9 J/(K·mol of atoms). The lowest gap in the spectrum runs from 86 to 103 cm⁻¹.", "The remaining notes are on the crystal's structure and ground state.", "The crystal's relaxation began in space group I4/mmm with 10 atoms in the primitive cell, and ended within 0.03 Å of the higher symmetry of space group Fm-3m.", "The crystal lies 11 meV per atom above another structure of this formula, one from Alexandria in space group P2_1/c."]}, "run_times": {"this_property": ["Our DFT code, r²SCAN+rVV10 single point, 5 runs (10 atoms, 4×4×4 k-mesh): 9 to 23 s each on 4 vCPUs (AMD EPYC), summing to 91 s.", "Our DFT code, r²SCAN+rVV10 single point, 20 runs: from 12 s (20 atoms, 32 k-points) to 31 s (40 atoms, 16 k-points) on 16 vCPUs (AMD EPYC), summing to 6.9 min.", "Our DFT code, r²SCAN DFPT permittivity and Born charges with their ground state (10 atoms, 3×3×3 k-mesh, 4×4×4 k-mesh for the field's response in a reduced basis, 8×8×8 k-mesh for the sum of the electric susceptibility): 1.7 min on 4 vCPUs (AMD EPYC).", "phonopy, phonon spectrum and thermal properties from given force constants (10 atoms): 2 s on 4 vCPUs (Intel Xeon).", "phonopy, phonon density of states from given force constants (10 atoms): 2 s on 4 vCPUs (Intel Xeon).", "phonopy, phonon dispersion from given force constants (10 atoms): 2 s on 4 vCPUs (Intel Xeon).", "Together these used 2.1 vCPU-hours."]}}